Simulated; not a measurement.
{"series": "Capture at the (-1/-2) level of interstitial Pt, in several hosts", "what_changes": "the host", "about": "These values are gathered from the members' own records, and the series may have further members that aren't given here. A pair of members is compared in the methods that have both. The methods disagree on it if two put it in opposite orders, each by more than any stated margin, and it's otherwise too close to tell if one is within that margin. Signs are counted likewise. A percentage is null where the mean size is within the margin. Agreement between methods doesn't show that they're right.", "quantities": [{"quantity": "the level above the valence band, in eV", "methods_and_checks": ["DFT, in supercells of 120 to 224 sites, with the screened hybrid HSE06, r²SCAN with 1/ε∞ of exact exchange (DD-r²SCAN), the middle-range hybrid HISS and plain r²SCAN. Each has its own band edges and its own curves, along the line between the two charges' minima. A small v is a vacancy. HSE06's levels passed their lab check, missing 55 measured ones, mostly in Si, Ge and GaN, by 0.13 eV on average (10% of the gap), while HISS's and r²SCAN's failed it. HSE06's differences within a host missed by 0.14 eV, nearly their own mean size, its only three in oxides were about 0.4 eV too shallow, and no gate oxide or silicon nitride was checked."], "members": [{"member": "Pt_i in 4H-SiC", "HSE06": 3.0, "DD-r²SCAN": 3.19, "HISS": 3.41, "r²SCAN": 2.59}, {"member": "Pt_i in β-Si₃N₄", "note": "-1 is never the stable charge.", "HSE06": 4.04, "DD-r²SCAN": 4.69, "HISS": 4.77, "r²SCAN": 3.26}], "agreement": {"margin": 0.03, "all methods": {"on_each_member's_sign": {"agree": 2, "disagree": 0}, "on_each_pair's_order": {"agree": 1, "disagree": 0}}, "DD-r²SCAN against HSE06": {"on_each_member's_sign": {"agree": 2, "disagree": 0}, "on_each_pair's_order": {"agree": 1, "disagree": 0}, "mean_difference": 0.42, "mean_absolute_difference_as_percent_of_the_mean_size": 11.9, "mean_absolute_difference_in_changes_between_members_as_percent_of_their_mean_size": 44.2}, "HISS against HSE06": {"on_each_member's_sign": {"agree": 2, "disagree": 0}, "on_each_pair's_order": {"agree": 1, "disagree": 0}, "mean_difference": 0.57, "mean_absolute_difference_as_percent_of_the_mean_size": 16.2, "mean_absolute_difference_in_changes_between_members_as_percent_of_their_mean_size": 30.8}, "r²SCAN against HSE06": {"on_each_member's_sign": {"agree": 2, "disagree": 0}, "on_each_pair's_order": {"agree": 1, "disagree": 0}, "mean_difference": -0.595, "mean_absolute_difference_as_percent_of_the_mean_size": 16.9, "mean_absolute_difference_in_changes_between_members_as_percent_of_their_mean_size": 35.6}}}, {"quantity": "the mean of the two charges' relaxation energies, in eV", "methods_and_checks": ["DFT, in supercells of 120 to 224 sites, with the screened hybrid HSE06, r²SCAN with 1/ε∞ of exact exchange (DD-r²SCAN), the middle-range hybrid HISS and plain r²SCAN. Each has its own band edges and its own curves, along the line between the two charges' minima. A small v is a vacancy. These missed their lab check: 20 in HSE06, mostly in GaN, were too large by 0.17 eV on average (53% of their mean), as an offset and not a factor, though changes within a host were good to 28%."], "members": [{"member": "Pt_i in 4H-SiC", "HSE06": 0.51, "DD-r²SCAN": 0.54, "HISS": 0.59, "r²SCAN": 0.47}, {"member": "Pt_i in β-Si₃N₄", "note": "-1 is never the stable charge.", "HSE06": 0.89, "DD-r²SCAN": 0.94, "HISS": 0.97, "r²SCAN": 0.85}], "agreement": {"margin": 0.03, "all methods": {"on_each_member's_sign": {"agree": 2, "disagree": 0}, "on_each_pair's_order": {"agree": 1, "disagree": 0}}, "DD-r²SCAN against HSE06": {"on_each_member's_sign": {"agree": 2, "disagree": 0}, "on_each_pair's_order": {"agree": 1, "disagree": 0}, "mean_difference": 0.04, "mean_absolute_difference_as_percent_of_the_mean_size": 5.7, "mean_absolute_difference_in_changes_between_members_as_percent_of_their_mean_size": 5.3}, "HISS against HSE06": {"on_each_member's_sign": {"agree": 2, "disagree": 0}, "on_each_pair's_order": {"agree": 1, "disagree": 0}, "mean_difference": 0.08, "mean_absolute_difference_as_percent_of_the_mean_size": 11.4, "mean_absolute_difference_in_changes_between_members_as_percent_of_their_mean_size": 0.0}, "r²SCAN against HSE06": {"on_each_member's_sign": {"agree": 2, "disagree": 0}, "on_each_pair's_order": {"agree": 1, "disagree": 0}, "mean_difference": -0.04, "mean_absolute_difference_as_percent_of_the_mean_size": 5.7, "mean_absolute_difference_in_changes_between_members_as_percent_of_their_mean_size": 0.0}}}, {"quantity": "the classical barrier to capturing an electron, in eV, where the level is in the gap and the curves give one under 2.5", "methods_and_checks": ["DFT, in supercells of 120 to 224 sites, with the screened hybrid HSE06, r²SCAN with 1/ε∞ of exact exchange (DD-r²SCAN), the middle-range hybrid HISS and plain r²SCAN. Each has its own band edges and its own curves, along the line between the two charges' minima. A small v is a vacancy. These missed their lab check: half of 16 in HSE06 were 0.12 to 2.3 eV where the measured activation energy is under 0.09, so a high one doesn't show that the real capture is slow."], "members": [{"member": "Pt_i in 4H-SiC", "HSE06": 0.07, "DD-r²SCAN": 0.02, "HISS": 0.04}, {"member": "Pt_i in β-Si₃N₄", "note": "-1 is never the stable charge."}]}]}